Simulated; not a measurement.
{"formula": "BaPr2NiO5", "space_group": "Immm", "property": "surface energy and band edges", "of": {"face": "(0 1 0)", "termination": "2 O, with BaPr2NiO at 1.45 Å beneath it as cut"}, "method": {"name": "r²SCAN+U (U = 2.4 eV on Ni) on a slab, with HSE06 for the band edges that are marked so", "program": "our DFT code", "known_error": "Magnets with a gap are untested, and on ten faces of other crystals ionisation energies were on average 0.8 eV too low in r²SCAN and 0.4 eV off in HSE06, and up to 1.7 and 1.1 too low. No slab in those tests had a U."}, "notes": ["The slab was started in the crystal's magnetic order, and no other was tried at the face.", "The moments are sizes, for each element's outermost atoms, however deep those lie. Each is within a sphere whose radius is about 0.4 of its atom's shortest bond, so a change in that bond at the face changes the value by that alone.", "The cut parts a slightly buckled plane of atoms, and a face that ends in the whole plane can have very different values.", "The cut breaks 21.9 Ba–O (2.99 Å) and 8.8 Pr–O (2.40 Å) bonds per nm², for the two new faces together.", "With a U, the d or f electrons at a face may have several states, and no other was sought.", "The band edges leave out the 4f levels of Pr, which may really lie in the gap and set the ionisation energy or the affinity.", "The slab is bare and stoichiometric. A learned potential (PET-OMat) chose its cut and starting positions, from which r²SCAN+U relaxed it, with its middle held. A reconstruction may have been missed.", "The remaining notes are on the crystal's structure and ground state.", "Pr is calculated as trivalent, with its 4f electrons held in the core, so their moment and levels are left out. Its PAW file is pslibrary's, regenerated with an added f projector that was set by agreement with VASP.", "Pr's filled 4f level can really lie above the anions' bands, and narrow the gap greatly.", "In our tests on oxides of divalent Mn or Ni, the gap in r²SCAN with a U was mostly too narrow, by up to 1.8 eV.", "r²SCAN+U can choose the wrong magnetic order, or give one to a crystal that really has none."], "caution": "Some of these results are doubtful; see the notes after them.", "values": {"surface_energy_J_per_m2": 0.83, "ionisation_energy_eV": 5.37, "electron_affinity_eV": 2.8, "ionisation_energy_hse06_eV": 5.99, "electron_affinity_hse06_eV": 2.5, "gap_at_face_eV": 2.57, "tensile_surface_stress_averaged_over_directions_N_per_m": 1.2, "outer_atoms_move_out_from_slab_middle_A": {"O": -0.58}, "moment_within_spheres_of_topmost_atoms_μB": {"Ni": 1.57}, "their_moment_within_spheres_in_the_crystal_μB": {"Ni": 1.62}}, "structure": {"cell": {"a": 3.854, "b": 5.985, "c": 11.832}, "sites": [["Ba", "2a", 0, 0, 0], ["Pr", "4j", 0.5, 0, 0.2976], ["Ni", "2c", 0.5, 0.5, 0], ["O", "2d", 0.5, 0, 0.5], ["O", "8l", 0, 0.2418, 0.3571]], "relaxed_in": "r²SCAN+U (U = 2.4 eV on Ni)", "starting_structure": "a measured one from the Crystallography Open Database", "slab": {"atoms": 108, "thickness_A": 18.0, "surface_cell": {"a": 7.71, "b": 11.83, "gamma": 90.0}}}, "ground_state": {"method": "r²SCAN+U", "program": "our DFT code", "energy_above_hull_meV_per_atom": 0, "magnetic_order_without_4f_moments": "antiferromagnetic"}, "notes_on_the_results": {"notes": ["Relaxing moves O atoms by up to 1.9 Å, so the values are of a face that has rearranged, and may no longer end as it was cut."]}, "run_times": {"this_property": ["The learned potential PET-OMat, first guess at the structure, which DFT may not use (18 atoms): 11 s on 4 vCPUs (AMD EPYC).", "The learned potential PET-OMat, screening and relaxations of candidate slabs, 5 runs: from 8 s (at most 96 atoms) to 6.4 min (at most 96 atoms, 12 faces) on 16 vCPUs (AMD EPYC), summing to 13 min.", "Our DFT code, r²SCAN+U relaxation in a fixed cell, 6 runs (spin-polarised, cell with vacuum): from 77 s (36 atoms, 9 k-points, 7 steps) to 4.5 min (162 atoms, 4 k-points, 6 steps) on 16 vCPUs (AMD EPYC), summing to 16 min.", "Our DFT code, r²SCAN+U single point, 9 runs (spin-polarised, cell with vacuum): from 26 s (36 atoms, 4 k-points) to 3.2 min (162 atoms, 4 k-points) on 16 vCPUs (AMD EPYC), summing to 13 min.", "Our DFT code, r²SCAN+U single point, 3 runs (18 atoms, spin-polarised): from 18 s (52 k-points) to 41 s (54 k-points) on 4 vCPUs (AMD EPYC), summing to 86 s.", "Our DFT code, r²SCAN+U single point with band energies, 3 runs (spin-polarised, cell with vacuum): from 2.4 min (54 atoms, 9 k-points, bands at 20 k-points) to 6.9 min (162 atoms, 4 k-points, bands at 12 k-points) on 16 vCPUs (AMD EPYC), summing to 13 min.", "Our DFT code, r²SCAN+U single point with band energies (18 atoms, 3×3×3 k-mesh, bands at 1 k-point, spin-polarised): 18 s on 4 vCPUs (AMD EPYC).", "Our DFT code, HSE06 single point with band energies (18 atoms, 3×3×3 k-mesh, bands at 5 k-points, spin-polarised): 2.6 min on 16 vCPUs (AMD EPYC).", "Our DFT code, HSE06 single point (72 atoms, 4 k-points, spin-polarised, cell with vacuum): 1.7 h on 32 vCPUs (AMD EPYC).", "Our DFT code, HSE06 single point (36 atoms, 4 k-points, spin-polarised, cell with vacuum): 31 min on 16 vCPUs (AMD EPYC).", "Our DFT code, HSE06 single point, out of memory (108 atoms, 4 k-points, spin-polarised, cell with vacuum): 13 s on 16 vCPUs (AMD EPYC).", "Together these used 79 vCPU-hours.", "These runs were for 3 cuts of its faces together."]}}